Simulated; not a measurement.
{"formula": "KSc2F7", "space_group": "Cmmm", "property": "point defect", "of": {"defect": "Ba on K's site"}, "method": {"name": "r²SCAN supercell at one k-point, searched from several starting structures in PBEsol, corrected for its size, and set against HSE06's band edges", "program": "VASP 6.6.1, with our DFT code for the band edges and the permittivity, and pydefect 0.10.1 for the correction"}, "notes": ["Charges from +1 to −1 were calculated, in a supercell of 60 atoms whose images lie 10.2 Å apart. There, at one mean-value k-point, away from Γ, VASP relaxed ten defect structures with PBEsol, and then, with r²SCAN, the best at each charge that the defect held. A relaxation stops, often at its first step in the second functional, once it is predicted to gain under 4 meV more in the first or 8 meV in the second, and that gain is counted. One that runs out of steps may have up to 50 meV left. The size correction (after Kumagai and Oba) uses a static permittivity of 7.5 to 11.6 by axis.", "The remaining notes are on the crystal's structure and ground state.", "The gap of a halide in r²SCAN is typically 25 to 35% too narrow, by our tests."], "caution": "Some of these results are doubtful; see the notes after them.", "structure": {"cell": {"a": 6.525, "b": 10.59, "c": 4.043}, "sites": [["K", "2a", 0, 0, 0], ["Sc", "4j", 0, 0.3068, 0.5], ["F", "2c", 0.5, 0, 0.5], ["F", "4i", 0, 0.2968, 0], ["F", "8q", 0.1893, 0.1444, 0.5]], "relaxed_in": "r²SCAN", "starting_structure": "a calculated one from the Materials Project"}, "values": {"host_band_gap_eV": 8.34, "stable_charges": [1, 0], "further_charges_may_be_stable": true, "transition_levels": [{"charges": "+1/0", "above_valence_band_eV": 6.7, "below_conduction_band_eV": 1.64, "kind": "electron localised at the defect"}], "formation_energy_with_fermi_level_at_valence_band_top_eV": {"+1": -7.17, "0": -0.46}, "formation_energy_with_fermi_level_in_mid_gap_eV": -2.99, "growth_for_these_energies": {"favours_the_defect": "most", "chemical_potentials_from_elements_at_0_K_eV": {"Ba": -1.55, "K": -0.9}, "in_equilibrium_with": ["elemental Sc", "solid ScF₃ from the Materials Project", "solid Ba₃Sc₂F₁₂ (structure by analogy)"]}, "unpaired_electrons": {"+1": 0, "0": 1}, "capture_of_a_carrier": {"charge_before": 0, "captures": "hole", "zero_phonon_line_eV": 6.7, "relaxation_energy_eV": 1.52, "mean_phonon_energy_meV": 62, "huang_rhys_factor": null, "classical_barrier_to_nonradiative_capture_eV": 4.39, "emission_peak_if_radiative_eV": 5.18, "emission_width_at_300_K_eV": 0.79}}, "ground_state": {"method": "r²SCAN", "program": "our DFT code", "energy_above_hull_meV_per_atom": 0, "magnetic_order": "none"}, "notes_on_the_results": {"notes": ["Its formation energy is below zero at every Fermi level, so either the crystal takes up this defect in bulk, or a competing phase that would limit it isn't listed.", "Aligned by the mean electrostatic potential, HSE06's valence-band top lies 1.03 eV below r²SCAN's, and its conduction-band bottom 0.73 eV above r²SCAN's, whose gap is 6.58 eV with the supercell's settings. Unless it is said below, a deep level stays put while those edges move, so its depth changes by that edge's shift.", "At the level (+1/0) the electron is localised on a single Sc (one with 7 F neighbours). Its energy is taken from the orbital that it fills, in the distorted cell with that orbital empty, since r²SCAN would spread it out, and moves with the conduction-band bottom from r²SCAN to HSE06. It isn't known whether the defect can turn negative, since no starting structure put a second electron into the first one's distortion.", "At a charge of +1, it has 10 F at 2.76 to 3.05 Å, where K had 10 F at 2.82 to 3.14 Å. At a charge of 0 the defect has the localised electron. 93% of its orbital is on one Sc. The Sc's 7 bonds to F, of 2.02 to 2.15 Å, lengthen by between 0.05 and 0.19 Å.", "At a charge of 0 the defect can capture a hole from the valence-band top, which frees 6.70 eV. The atoms then move, by 5.9 amu^½ Å in mass-weighted distance, and give 1.52 eV to phonons, so the emission peaks at 5.18 eV. Of that relaxation, 0.63 eV is the correction for the cell's size, mostly for the ions' polarisation beyond it. The motion and its forces are only those within the cell. By the forces that set off that motion, the phonons' mean energy is 62 meV, and so the Huang–Rhys factor is 25. That makes the band 0.72 eV wide at half its height in the cold, and 0.79 eV at 300 K. The two states' parabolas cross 4.4 eV up, which is the classical barrier to capture without light. Any error in HSE06's gap passes into these energies. Stiff modes rule the phonons' mean energy, and far softer ones the atoms' motion, so that Huang–Rhys factor can't be trusted. The hole is taken from its band's edge, though by this method it first traps itself in this crystal, by 1.97 eV, which would lower the zero-phonon line by as much. In our tests in GaN, this method's emission peaks were 0.15 to 0.9 eV too low.", "At a charge of −1 the extra electrons spread widely from each of the search's usual starting structures that settled in PBEsol, whose conduction band lies too low. So four distorted starting structures were relaxed again at a k-point where that band lies 0.15 eV higher. None gave a settled structure with those electrons localised in the gap. A DX centre isn't ruled out.", "By this method an electron also traps itself in the perfect crystal, by 0.97 eV, so no more than the rest of its depth binds it to the defect.", "F₂ is taken as no richer than at 1000 K and 1 bar, and all else is at 0 K. With the Fermi level less than 7.17 eV above the valence-band top its energy is below zero, so it would form until it had pushed the Fermi level back.", "Only the nearest neighbours are listed, so longer bonds may be left out. HSE06 often makes so wide a gap too narrow, by a few tenths of an eV or, in the widest, by over 2 eV, so levels may lie further from one edge or both than is given, and one just inside the true gap may be missed. The edges' error also passes into the formation energies of charged states, and of those with a shallow or localised carrier."], "on_the_method": {"known_error": "Twenty donors' levels were 0.15 eV from measured ones on average, but the seven deeper than 0.1 eV were 0.4 off and the worst 1.4; formation energies were 0.5 eV off for Schottky and Frenkel pairs, nearly all in halides, and a like calculation of neutral oxygen vacancies was 0.8 eV off."}}, "run_times": {"this_property": ["Our DFT code, r²SCAN single point (10 atoms, 72 k-points): 8 s on 4 vCPUs (Intel Xeon).", "Our DFT code, HSE06 single point with band energies (10 atoms, 45 k-points, bands at 3 k-points): 15 s on 16 vCPUs (Intel Xeon).", "Our DFT code, r²SCAN single point with band energies (10 atoms, 175 k-points, bands at 4 k-points): 14 s on 4 vCPUs (Intel Xeon).", "Our DFT code, r²SCAN DFPT Γ-point phonons, permittivity and Born charges with their ground state (10 atoms, 72 k-points, further k-points of its own for the field's response): 17 s on 16 vCPUs (AMD EPYC).", "pydefect, finite-size charge corrections, 16 runs: 2 to 3 s each on 4 vCPUs, summing to 40 s.", "Its runs, timed or not, include those on the perfect crystal, and any on an element, but not those behind its hull of competing phases."]}}